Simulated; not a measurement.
{"formula": "AuSnTe", "space_group": "Pmn2_1", "property": "relaxed structure and formation energy", "method": {"name": "r²SCAN+rVV10", "program": "dft"}, "notes": ["A learned potential took the relaxation's first steps, and DFT finished it. No distortion of lower symmetry was looked for, except any that an order of spins or orbitals brings, so the crystal may be unstable against one.", "The values with spin–orbit coupling rest on a further run, with no atom moved. All the others leave it out.", "The hull is built from a list of measured and predicted phases of these elements, in the same method. Most of those were relaxed by a learned potential and then loosely by DFT, which in a few left the potential's cell as it was.", "In our tests the cohesive energies of 22 transition metals missed by 0.4 eV per atom on average, and a compound carries its elements' errors in proportion.", "The states at the Fermi level are averaged over about 0.1 eV.", "The formation energy is relative to fcc Au, grey Sn and trigonal Te."], "values": {"formation_energy_eV_per_atom": -0.166, "energy_above_hull_meV_per_atom": 30, "cohesive_energy_eV_per_atom": 3.43, "band_gap_eV": 0.0, "states_at_fermi_level_per_eV_per_atom": 0.43, "unenhanced_sommerfeld_coefficient_mJ_per_K2_per_mol_of_atoms": 1.02, "density_g_per_cm3": 9.15, "volume_Å3_per_atom": 26.82, "magnetic_order": "none", "formation_energy_with_spin_orbit_eV_per_atom": -0.169, "band_gap_with_spin_orbit_eV": 0.0, "states_at_fermi_level_with_spin_orbit_per_eV_per_atom": 0.44, "dimensions_of_bonding": 3, "is_polar": true, "nearest_neighbours_Å": {"Au–Sn": 2.74, "Au–Te": 2.82}, "neighbours": {"Au": "3 Sn (1 at 2.74 and 2 at 2.76 Å) and 3 Te (1 at 2.82 and 2 at 2.87 Å)", "Sn": "3 Au (1 at 2.74 and 2 at 2.76 Å) and 1 Te at 2.92 Å [1 more Te at 3.66 Å]", "Te": "3 Au (1 at 2.82 and 2 at 2.87 Å) and 1 Sn at 2.92 Å [TeAu₃Sn tetrahedron, angles 96 to 122°]"}, "lowest_mixture_of_other_formulas": [{"formula": "SnTe", "space_group": "Fm-3m", "share_of_atoms": 0.667, "formation_energy_eV_per_atom": -0.283, "structure_is_from": "the Materials Project"}, {"formula": "Au", "share_of_atoms": 0.333}], "energy_above_that_mixture_meV_per_atom": 23}, "structure": {"cell": {"a": 4.274, "b": 5.536, "c": 6.801}, "sites": [["Au", "2a", 0, 0.2325, 0], ["Sn", "2a", 0, 0.0382, 0.3698], ["Te", "2a", 0, 0.459, 0.6284]], "relaxed_in": "r²SCAN+rVV10", "before_relaxation": {"source": "a calculated one from the Alexandria database", "space_group": "Pmn2_1", "cell": {"a": 4.387, "b": 5.576, "c": 6.86}, "sites": [["Au", "2a", 0, 0.2372, 0], ["Sn", "2a", 0, 0.0339, 0.3701], ["Te", "2a", 0, 0.4597, 0.6269]]}}, "notes_on_the_results": {"notes": ["Through its 3 Te, Au shares corners with 6 Au (Au–Te–Au 96 to 122°). That count leaves out Sn.", "The crystal lies 30 meV per atom above another structure of this formula, one built by analogy with a form of PtSnTe, in space group P2_13. That structure has a formation energy of −0.196 eV per atom and 25.9 Å³ per atom, and is listed with 12 atoms in its primitive cell. On its own mesh of k-points, that structure's gap is zero in r²SCAN+rVV10.", "No lower state came from starting with parallel spins."], "on_the_method": {"known_error": "On compounds with a large volume per atom in our tests, it missed measured formation enthalpies by 0.06 eV per atom and volumes by 1.7% on average. Its competing phases and elements may have used any of our builds. Put on one zero, their energies agreed within 0.13 meV per atom in nine of ten, but about one magnetic run in fifty ended in another state."}}, "run_times": {"relaxation_and_ground_state": ["The learned potential PET-MAD, first guess at the structure, which DFT may not use (6 atoms): 12 s on 4 vCPUs (AMD EPYC).", "r²SCAN+rVV10 single point, 5 runs (6 atoms): from 16 s (200 k-points, light settings) to 38 s (560 k-points) on 4 vCPUs (Intel Xeon), summing to 2.1 min.", "r²SCAN+rVV10 relaxation, 2 runs (6 atoms): 19 s (240 k-points, 7 steps) and 37 s (560 k-points, 6 steps) on 16 vCPUs (Intel Xeon).", "r²SCAN+rVV10 single point with band energies (6 atoms, 280 k-points, bands at 246 k-points): 11 s on 16 vCPUs (Intel Xeon).", "r²SCAN+rVV10 single point with density of states (6 atoms, 180 k-points, 1,440-point k-mesh for the density of states): 11 s on 16 vCPUs (Intel Xeon).", "r²SCAN+rVV10+SOC single point with density of states (6 atoms, 180 k-points, 1,440-point k-mesh for the density of states): 53 s on 16 vCPUs (Intel Xeon).", "Together these used 44 vCPU-minutes."]}}